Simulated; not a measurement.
{"title": "H₂O breaking the last Si–Si back bond of (*Si)SiF₃, on Si(100)-(2×1), with one F on each dimer atom (after 2 F₂)", "sort": "cleavage of the last back bond", "process": "chemical etching, by neutral molecules or atoms in a vacuum, with no ions, light or solvent", "equation": "(*Si)SiF₃ + H₂O(g) → *SiH + SiF₃(OH)(g)", "notation": "A star marks an atom that is bound to the rest of the solid, a dot a dangling bond, and (g) one molecule or atom in the gas.", "surface": "Si(100)-(2×1), with one F on each dimer atom. The surface had already been through (*Si)₂(*SiF)SiF + F₂(g) → (*Si)₂SiF₂ + *SiF₂. Then came (*Si)₂SiF₂ + F₂(g) → (*Si)SiF₃ + *SiF. Each earlier step gave the lowest such product that a search found, whatever its barrier.", "molecules": ["H₂O, water"], "series": [{"series": "A molecule breaks one of a surface atom's bonds (the proton's relay: none; the surface: Si(100)-(2×1), with one F on each dimer atom; the site: 1; the bond: to *Si (a back bond); the atom's end groups: F₃; the atom's bonds to the solid: 1; the earlier steps: 2 × F₂)", "what_changes": "the etchant", "here": "H₂O"}, {"series": "A molecule breaks one of a surface atom's bonds (the etchant: H₂O; the proton's relay: none; the atom's end groups: F₃; the atom's bonds to the solid: 1; the earlier steps: 2 × F₂; the kind of bond: one to the solid)", "what_changes": "the surface and its site", "here": "Si(100)-(2×1), with one F on each dimer atom; site 1; (*Si)SiF₃; bond to *Si (a back bond)"}, {"series": "A molecule breaks one of a surface atom's bonds (the etchant: H₂O; the proton's relay: none; the surface: Si(100)-(2×1), with one F on each dimer atom; the site: 1; the atom's end groups at first: F; the kind of bond: one to the solid; the earlier steps' gas: F₂)", "what_changes": "the number of earlier steps on that atom", "here": "2, (*Si)SiF₃, bond to *Si (a back bond)"}, {"series": "A molecule breaks one of a surface atom's bonds (the etchant: H₂O; the proton's relay: none; the surface: Si(100)-(2×1), with one X on each dimer atom; the site: 1; the bond: to *Si (a back bond); the atom's end groups: X₃; the atom's bonds to the solid: 1; the earlier steps: 2 × X₂)", "what_changes": "the halogen X", "here": "F"}], "method": {"slab": "The slab was cut from the bulk crystal, with 7 atomic layers and an H-capped back. The lowest 2 layers and their H are held. For this record DFT relaxed all but the 32 held atoms of the slab's 84 (Si₅₆H₁₆F₁₂), in a periodic cell of 10.87 by 10.87 Å at 90° (1.18 nm²) that is 27.5 Å high. The cell's sides and the held atoms' places were set beforehand, with our DFT code, another plane-wave PAW code.", "dft": "Plane-wave PAW DFT in VASP 6.6.1, with a cutoff of 500 eV, a 2×2 mesh of k-points shifted from Γ by 0.5 and 0.5 of a step, Gaussian smearing of 0.01 eV and a dipole correction. Each gas is one molecule in a box, at the same cutoff. The PAW datasets are VASP's F_GW_new, H_GW, O_GW_new and Si, whose projectors are applied in real space on slabs. Structures were converged on r²SCAN+rVV10's own forces, to 0.03 eV/Å unless a doubt says otherwise, by our optimiser, in which a learned potential only chooses the next point. Each energy is then a single point from a fresh start, with its total moment held at a whole number. Where a closed shell on a slab had orbitals that polarise easily, or a narrow gap, a start with opposed moments was tried too, and a triplet if that won, if the gap was narrow or, in r²SCAN+rVV10, if one atom had filled and empty levels close together. A molecule with a small gap was tried at other total moments. Other methods began from r²SCAN+rVV10's moments, and on a slab kept an open shell's total. The lowest state is given, and that search can miss a lower one. The values in HSE06-D3(BJ), rev-vdW-DF2 and RPBE are such single points on r²SCAN+rVV10's structures, and not those methods' own minima or saddles. RPBE has no dispersion term, so can put a state that dispersion binds, as it does a large adsorbed molecule, far too high. Short launches in RPBE start each run, seed its spins, and print the charges of r²SCAN+rVV10's orbitals, which they then hold still. Their energies and forces, of which VASP can warn, aren't used. HSE06's exact exchange is on VASP's coarser grid (PRECFOCK = Fast), which by an estimate puts about 1% of such cases off by 0.02 to 0.05 eV, or over 10% of a small value.", "search": "Paths were searched with the potential PET-MAD (PET-MAD-S 1.6, learned from r²SCAN without spin), with D3(BJ) added. From 1 choice of reacting atoms it relaxed 97 poses with the bonds half made, tried to climb from 6 of them to saddles, and drove the bonds from 10 other starts, and found 14 paths, repeats included. 5 of the lowest paths were then tried in DFT. The record gives one that runs downhill from the gas if there is one, and otherwise the lowest, preferring those without side reactions. Each saddle has a negative curvature in DFT, and was followed down on both sides. A lower path, or another reaction altogether, may exist. Any barrier between the gas and the path's start wasn't searched for in DFT. Beside those counts, a second search from 22 new starts, with another learned potential, offered DFT two further paths. The lowest product was also sought by a second search, from new starts.", "clusters": "A value “on a cluster” is the slab's in HSE06-D3(BJ), plus the named method's less HSE06-D3(BJ)'s on H11F3OSi5, which is cut from each structure around the reacting atoms, with H on its 9 cut bonds. A gas is its own cluster. Those runs are PySCF's, all-electron and scalar-relativistic (X2C), with density fitting and no counterpoise correction. The functionals are in x2c-TZVPPall with added diffuse functions, and the VV10 and rVV10 terms are evaluated on densities that were converged without them. CCSD(T) is on restricted Hartree–Fock orbitals in x2c-TZVPPall, with a frozen core, and without the empty natural orbitals that MP2 and HSE06 hardly fill. MP2 adds those orbitals and the step to x2c-QZVPPall with diffuse functions, without extrapolating. Whatever the cluster leaves out, such as most of a molecule's binding by dispersion, stays the hybrid's. As a test of the cut, the change from r²SCAN+rVV10 to HSE06-D3(BJ) in the reaction energy differs by 0.12 eV between cluster and slab, or 11% of that value. In six steps of deposition, ωB97M-V's values on a cluster lay a mean 0.07 eV (6%) from its values on the whole slab in our DFT code, mostly binding more, and 0.19 eV (25%) for one adsorption.", "zero_point_terms": "They are harmonic, from the vibrations of 11 atoms at and around the reacting bonds, with all the others held. DFT's are from central differences of 0.03 Å, which soften the turning of an X–H, so that a free H₂'s or HF's reads up to about 200i cm⁻¹. "}, "known_errors": ["Where 17 saddles from the same search were set against experiments, mostly for small molecules on silicon and metals, r²SCAN+rVV10's energy from the gas was off by 0.38 eV on average (70% of their mean size), and too low in 16. Against seven measured activation energies of eliminations from silanes, halodisilanes and germanes in the gas, r²SCAN+rVV10 with zero-point terms was off by 0.18 eV on average (8%), and missed our mark on the changes between like reactions (0.28 eV off, or about 100% of their mean size). On those molecules ωB97M-V (7%) and CCSD(T) (5%) met our marks. The highest step of one atom's removal didn't predict the measured activation energies of eight whole etches of Si and SiO₂, and missed our mark. Three of those, all by halogens or their atoms, had a stage for which no path to a stable product was found, and the other five were off by 0.8 eV on average (about 80%). These checks, and any counts of repeated searches, are from calculations in our DFT code, another code. The quickest 26 of 28 steps that were searched afresh in both codes had the same sort of outcome, though in one a search found only a part of the path. Their r²SCAN+rVV10 barriers and other energies differed by a mean 0.018 eV (under 2%), and by at most 0.05 eV but for two reaction energies (0.13 and 0.28 eV), whose searches probably found different products. The other 2 weren't compared.", "In a random 44 steps with a whole barrier, a harder search from another seed moved that by a mean 0.04 eV (3%), and lowered no highest saddle by over 0.05 eV, but in two it found only a barrier 0.3 or 0.5 eV (5 or 48%) higher. Of eight with a partial or stray path, it lowered one by 1.05 eV (75% of those barriers' mean). Of 11 with no barrier, it gave a saddle in one. ", "Energies are electronic ones, extrapolated to no smearing, with no zero-point, thermal or entropy terms and no spin–orbit coupling. They hold for this slab and coverage, and the slab's size wasn't varied for this case.", "A surface that earlier steps prepared may not be in its lowest form. ", "The earlier steps leave the group in a pit, where its neighbours' new atoms can press on it, and its leaving relieves that strain. "], "doubts": ["Some of these results are doubtful; see the notes after them."], "reacting_bonds": {"mechanism_searched": "The reacting Si atom gains OH, and the Si atom from which it parts gains H.", "site_and_mechanism": "directly", "bonds_to_form": ["Si49–O85", "Si41–H86"], "bonds_to_break": ["O85–H86", "Si49–Si41"]}, "outcome": "One saddle was found on the path.", "values": [{"quantity": "barrier, for a later part of the step", "definition": "The energy of the saddle less that of the adsorbed complex. The path itself starts 0.60 eV above the latter, and no barrier between those two was calculated.", "eV": {"r²SCAN+rVV10": 0.74, "CCSD(T) on a cluster": 0.68, "HSE06-D3(BJ)": 0.63, "rev-vdW-DF2": 0.66, "RPBE": 0.32, "ωB97M-V on a cluster": 0.65}, "agreement": "The slab's 3 methods with dispersion span 0.11 eV, or 15% of r²SCAN+rVV10's value.", "zero_point_term_to_add_eV": {"r²SCAN+rVV10": -0.01}}, {"quantity": "saddle's energy from the gas, for a later part of the step", "definition": "The energy of the saddle less that of the reactants apart. It's negative where the saddle lies below the gas's level.", "eV": {"r²SCAN+rVV10": 0.32, "CCSD(T) on a cluster": 0.37, "HSE06-D3(BJ)": 0.31, "rev-vdW-DF2": 0.32, "RPBE": 0.44, "ωB97M-V on a cluster": 0.32}, "agreement": "The slab's 3 methods with dispersion agree on the sign, and span 0.01 eV, or 3% of r²SCAN+rVV10's value. RPBE, without dispersion, has the same sign as r²SCAN+rVV10.", "zero_point_term_to_add_eV": {"r²SCAN+rVV10": 0.07}}, {"quantity": "reverse barrier, for a part of the step", "definition": "The energy of the saddle less that of the path's end.", "eV": {"r²SCAN+rVV10": 1.98, "CCSD(T) on a cluster": 2.15, "HSE06-D3(BJ)": 1.89, "rev-vdW-DF2": 1.83, "RPBE": 1.96, "ωB97M-V on a cluster": 2.09}, "agreement": "The slab's 3 methods with dispersion span 0.15 eV, or 8% of r²SCAN+rVV10's value.", "zero_point_term_to_add_eV": {"r²SCAN+rVV10": 0.05}}, {"quantity": "largest rise, for a part of the step", "definition": "Each method's own largest rise from one state to a later one, between the reactants and the products, among the states that it calculated. In r²SCAN+rVV10 it's from the adsorbed complex to the saddle.", "eV": {"r²SCAN+rVV10": 0.74, "CCSD(T) on a cluster": 0.68, "HSE06-D3(BJ)": 0.63, "rev-vdW-DF2": 0.66, "RPBE": 0.44, "ωB97M-V on a cluster": 0.65}, "agreement": "The slab's 3 methods with dispersion span 0.11 eV, or 15% of r²SCAN+rVV10's value.", "zero_point_term_to_add_eV": {"r²SCAN+rVV10": -0.01}}, {"quantity": "adsorption energy", "definition": "The energy of the adsorbed complex less that of the reactants apart. It's negative where the gas binds, before it reacts. Only places near the reacting sites were searched.", "eV": {"r²SCAN+rVV10": -0.42, "CCSD(T) on a cluster": -0.3, "HSE06-D3(BJ)": -0.32, "rev-vdW-DF2": -0.34, "RPBE": 0.12, "ωB97M-V on a cluster": -0.33}, "agreement": "The slab's 3 methods with dispersion agree on the sign, and span 0.10 eV, or 24% of r²SCAN+rVV10's value. RPBE, without dispersion, has the opposite sign to r²SCAN+rVV10.", "zero_point_term_to_add_eV": {"r²SCAN+rVV10": 0.08}}, {"quantity": "reaction energy", "definition": "The energy of the products apart less that of the reactants apart. It's negative where the step releases energy. The surface after was relaxed from this path's end, and may not be in its lowest form.", "eV": {"r²SCAN+rVV10": -1.12, "CCSD(T) on a cluster": -1.33, "HSE06-D3(BJ)": -1.1, "rev-vdW-DF2": -1.07, "RPBE": -1.77, "ωB97M-V on a cluster": -1.28}, "agreement": "The slab's 3 methods with dispersion agree on the sign, and span 0.05 eV, or 4% of r²SCAN+rVV10's value. RPBE, without dispersion, has the same sign as r²SCAN+rVV10.", "zero_point_term_to_add_eV": {"r²SCAN+rVV10": -0.02}}, {"quantity": "reaction energy before anything leaves", "definition": "The energy of the path's end less that of the reactants apart.", "eV": {"r²SCAN+rVV10": -1.67, "CCSD(T) on a cluster": -1.78, "HSE06-D3(BJ)": -1.58, "rev-vdW-DF2": -1.51, "RPBE": -1.52, "ωB97M-V on a cluster": -1.77}, "agreement": "The slab's 3 methods with dispersion agree on the sign, and span 0.16 eV, or 10% of r²SCAN+rVV10's value. RPBE, without dispersion, has the same sign as r²SCAN+rVV10.", "zero_point_term_to_add_eV": {"r²SCAN+rVV10": 0.03}}, {"quantity": "desorption energy of what leaves", "definition": "The energy of the products apart less that of the path's end. It includes the surface's relaxation afterwards, and no barrier to it was searched for.", "eV": {"r²SCAN+rVV10": 0.55, "CCSD(T) on a cluster": 0.45, "HSE06-D3(BJ)": 0.47, "rev-vdW-DF2": 0.44, "RPBE": -0.24, "ωB97M-V on a cluster": 0.49}, "agreement": "The slab's 3 methods with dispersion agree on the sign, and span 0.11 eV, or 20% of r²SCAN+rVV10's value. RPBE, without dispersion, has the opposite sign to r²SCAN+rVV10.", "zero_point_term_to_add_eV": {"r²SCAN+rVV10": -0.05}}], "notes": ["A separate search over sites and conformers found no product of this equation alone that lies more than 0.05 eV below this path's.", "No rate is given, since the barrier or the vibrations that were calculated don't support one."], "states": {"about": "All of these are r²SCAN+rVV10's, unless a key names another method. An atom's number is its place in the cell, and a bonded neighbour is any atom within about 1.3 times the sum of the covalent radii, which at a saddle can be a mere contact. Energies count from the surface before the step, with any arriving gas far away. An imaginary wavenumber is from DFT's curvature along a direction that the optimiser's model gave, so its size is roughly a lower limit. Stiff vibrations are the harmonic ones above 1300 cm⁻¹, of the atoms around the reacting bonds alone. A slab's gap and edges are those of the whole thin slab at its k-points, surface states and underside included, so they aren't the material's own. Those points omit Γ, so they can overstate even the slab's gap, and serve only to compare states. Where a molecule has no bound empty level, its LUMO is a state of its box. The dipole is the whole cell's, and is positive where its positive end is on top. Bader's charges are left out where their basins were doubtful, and on a slab with covalent bonds between like atoms, where their signs can mislead. Hirshfeld's are on another scale, and are usually several times smaller. ", "in_order": [{"state": "the surface before the step", "is": "a minimum", "lengths_Å": {"Si49–Si41": 2.33}, "bonded_neighbours_Å": {"Si41": "Si49 2.33, Si50 2.35, Si34 2.36, Si37 2.37", "Si49": "F81 1.57, F73 1.59, F83 1.60, Si41 2.33"}, "hirshfeld_charges_e": {"Si41": -0.01, "Si49": 0.46}, "gap_eV": {"r²SCAN+rVV10": 1.63, "HSE06-D3(BJ)": 2.08}, "band_edges_from_the_vacuum_eV": {"r²SCAN+rVV10": {"highest_filled": -6.89, "lowest_empty": -5.26}, "HSE06-D3(BJ)": {"highest_filled": -7.27, "lowest_empty": -5.18}}, "dipole_e_Å": -1.07}, {"state": "the arriving gas", "is": "a molecule of H₂O", "lengths_Å": {"O85–H86": 0.96}, "stiff_vibrations_per_cm": [1629, 3778, 3882], "bonded_neighbours_Å": {"O85": "H86 0.96, H87 0.96", "H86": "O85 0.96"}, "hirshfeld_charges_e": {"O85": -0.31, "H86": 0.15}, "homo_lumo_gap_eV": {"r²SCAN+rVV10": 7.19, "HSE06-D3(BJ)": 7.95}}, {"state": "the adsorbed complex", "is": "a minimum off the path, the lowest that was found with the gas whole, which may lie at another site", "energy_eV": -0.42, "lengths_Å": {"O85–H86": 0.96, "O85–Si53": 2.74, "H86–F73": 1.95}, "stiff_vibrations_per_cm": [1612, 3739, 3843], "bonded_neighbours_Å": {"Si53": "F77 1.61, Si45 2.34, Si44 2.37, Si50 2.42", "F73": "Si49 1.58", "O85": "H87 0.96, H86 0.96", "H86": "O85 0.96"}, "hirshfeld_charges_e": {"Si53": 0.2, "F73": -0.15, "O85": -0.26, "H86": 0.13}, "gap_eV": {"r²SCAN+rVV10": 1.62, "HSE06-D3(BJ)": 2.08}, "dipole_e_Å": -0.72}, {"state": "the path's start", "is": "a minimum", "energy_eV": 0.18, "lengths_Å": {"Si49–O85": 1.7, "Si41–H86": 3.18, "O85–H86": 1.05, "Si49–Si41": 4.0}}, {"state": "the saddle", "is": "a saddle", "energy_eV": 0.32, "lengths_Å": {"Si49–O85": 1.7, "Si41–H86": 2.62, "O85–H86": 1.01, "Si49–Si41": 4.11}, "angles_deg": {"H86–O85–Si49": 111, "Si41–Si49–O85": 52, "O85–H86–Si41": 128, "Si49–Si41–H86": 30}, "imaginary_wavenumber_per_cm": 502, "stiff_vibrations_per_cm": [1579, 2933, 3182], "bonded_neighbours_Å": {"Si41": "Si50 2.30, Si37 2.32, Si34 2.35", "Si49": "F81 1.55, F83 1.55, F73 1.55, O85 1.70", "O85": "H87 1.00, H86 1.01, Si49 1.70", "H86": "O85 1.01"}, "hirshfeld_charges_e": {"Si41": -0.12, "Si49": 0.72, "O85": -0.11, "H86": 0.14}, "gap_eV": {"r²SCAN+rVV10": 1.2, "HSE06-D3(BJ)": 1.55}, "dipole_e_Å": -0.21}, {"state": "the path's end", "is": "a minimum", "energy_eV": -1.67, "lengths_Å": {"Si49–O85": 1.6, "Si41–H86": 1.47, "O85–H86": 2.81, "Si49–Si41": 3.98}, "stiff_vibrations_per_cm": [2310, 3794], "bonded_neighbours_Å": {"Si41": "H86 1.47, Si37 2.33, Si50 2.33, Si34 2.35", "Si49": "F73 1.56, F81 1.57, F83 1.59, O85 1.60", "O85": "H87 0.96, Si49 1.60", "H86": "Si41 1.47"}, "hirshfeld_charges_e": {"Si41": 0.04, "Si49": 0.63, "O85": -0.29, "H86": -0.07}, "gap_eV": {"r²SCAN+rVV10": 1.63, "HSE06-D3(BJ)": 2.09}, "dipole_e_Å": -1.03}, {"state": "the surface after the step", "is": "a minimum", "lengths_Å": {"Si41–H86": 1.48}, "stiff_vibrations_per_cm": [2275], "bonded_neighbours_Å": {"Si41": "H86 1.48, Si50 2.33, Si37 2.34, Si34 2.35", "H86": "Si41 1.48"}, "hirshfeld_charges_e": {"Si41": 0.05, "H86": -0.06}, "gap_eV": {"r²SCAN+rVV10": 1.63, "HSE06-D3(BJ)": 2.09}, "band_edges_from_the_vacuum_eV": {"r²SCAN+rVV10": {"highest_filled": -6.77, "lowest_empty": -5.15}, "HSE06-D3(BJ)": {"highest_filled": -7.15, "lowest_empty": -5.07}}, "dipole_e_Å": -1.0}, {"state": "the leaving gas", "is": "a molecule of SiHOF₃", "lengths_Å": {"Si49–O85": 1.6}, "stiff_vibrations_per_cm": [3871], "bonded_neighbours_Å": {"Si49": "F73 1.56, F83 1.57, F81 1.57, O85 1.60", "O85": "H87 0.96, Si49 1.60"}, "hirshfeld_charges_e": {"Si49": 0.65, "O85": -0.29}, "homo_lumo_gap_eV": {"r²SCAN+rVV10": 8.53, "HSE06-D3(BJ)": 9.32}}]}, "structures": {"about": "Positions in Å of the reacting groups and the atoms that hold them, with the vacuum along +z. The minima and saddles are r²SCAN+rVV10's. The slab is periodic in its plane, so two bonded atoms may be printed a cell apart.", "the path's start": "Si34 2.77 8.12 12.46; Si37 5.40 5.45 12.27; Si41 4.03 6.60 13.75; Si49 2.44 6.85 17.41; Si50 5.87 7.55 14.73; F73 2.60 7.51 18.81; F81 1.30 5.81 17.40; F83 2.40 7.94 16.31; O85 3.90 6.02 17.17; H86 4.66 6.68 16.86; H87 3.94 5.20 16.60", "the saddle": "Si34 2.77 8.12 12.47; Si37 5.39 5.45 12.29; Si41 4.07 6.65 13.76; Si49 2.36 6.72 17.49; Si50 5.89 7.62 14.77; F73 2.60 7.05 18.99; F81 1.13 5.81 17.32; F83 2.42 8.01 16.63; O85 3.73 5.86 16.98; H86 4.31 6.41 16.35; H87 3.72 4.93 16.59", "the path's end": "Si34 2.72 8.16 12.44; Si37 5.45 5.44 12.26; Si41 4.19 6.80 13.67; Si49 2.92 7.05 17.44; Si50 5.94 7.69 14.93; F73 3.34 8.10 18.52; F81 1.56 6.37 17.85; F83 2.64 7.86 16.10; O85 4.09 5.98 17.23; H86 3.46 5.83 14.50; H87 3.91 5.08 16.96"}, "notes_on_the_results": {"doubts": ["The path's start lies 0.60 eV above the adsorbed complex. No path up to it was converged, so a higher saddle may lie there.", "At the path's start Si41–Si49 parted already. No saddle was located for that, and one may lie higher."]}, "run_times": ["search for the lowest product with the learned potential PET-MAD and D3(BJ), 3 runs (82 to 87 atoms): 119 to 257 s each on 16 vCPUs (AMD EPYC, Intel Xeon).", "relaxations with the learned potential PET-MAD and D3(BJ) (84 atoms): 227 s on 8 vCPUs (AMD EPYC).", "search for the step's paths with the learned potential PET-MAD and D3(BJ) (87 atoms): 3,247 s on 16 vCPUs (AMD EPYC).", "starts for a second search with the learned potential PET-MAD and D3(BJ) (87 atoms): 356 s on 8 vCPUs (AMD EPYC).", "searches for saddles and their ends with a learned potential, and not DFT (87 atoms): 43 s on one shared H100.", "single points on a second search's paths with the learned potential PET-MAD and D3(BJ) (87 atoms): 101 s on 4 vCPUs (AMD EPYC).", "first guesses at the step's saddles with the learned potential PET-MAD and D3(BJ) (87 atoms): 264 s on 16 vCPUs (AMD EPYC).", "relaxations with a learned potential, and not DFT (81 atoms): 19 s on one shared H100.", "checks of the proposed structures with the learned potential PET-MAD and D3(BJ) (87 atoms): 41 s on 8 vCPUs (AMD EPYC).", "single points of a molecule or a capped cluster in HSE06-D3(BJ), ωB97M-V, r²SCAN+rVV10, in a triple-zeta basis, in PySCF, 7 runs (3 to 20 atoms): 12 to 205 s each on 8 vCPUs (AMD EPYC, Intel Xeon).", "CCSD(T) of a molecule or a capped cluster in a triple-zeta basis, with MP2 in a quadruple-zeta one, in PySCF, 4 runs (17 to 20 atoms): 508 to 1,118 s each on 16 vCPUs (AMD EPYC, Intel Xeon).", "CCSD(T) of a molecule or a capped cluster in a triple-zeta basis, with MP2 in a quadruple-zeta one, in PySCF, 3 runs (3 to 14 atoms): 6 to 63 s each on 8 vCPUs (AMD EPYC, Intel Xeon)."]}